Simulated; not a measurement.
{"material": "amorphous SiO₂/largely crystalline HfO₂ with an oxide layer of 75% Li and 25% Pb", "family": "dipole layers between amorphous silica and largely crystalline hafnia", "design": {"dopant": "Li", "codopant": "Pb", "share": 25}, "added_cations_1e14_per_cm2": {"Li": 5.44, "Pb": 1.81}, "method": "Learned potentials made this structure. NEP89 quenched the two films, and PET-MAD relaxed them, and then, with every mass set to 25 u, melted the middle of the stack at 5000 K, held it at 3200 K for 4.5 ps, cooled it to 1400 K in 9 ps and then to 100 K, and relaxed it. r²SCAN at 500 eV (PAW, Γ point, dipole correction) then relaxed it for up to 12 steps, towards 0.12 eV/Å. Atoms tagged 0 stayed where the potentials put them, and those tagged 2 moved as one body. The undoped stacks' and crystalline oxides' values were calculated beforehand in the DFT code, with the same PAW files. A threshold shift is the vacuum step of a blank, which is the same stack with a layer of HfO₂, less this stack's.", "check_against_measurements": "This method missed its check: for six elements, differences between mean shifts were 0.32 V off, where 0.25 was allowed and predicting no change gives 0.44. That supports a large change's direction, and not its size. The other quantities are unchecked. No measured shift was compared for Li. No measured shift was compared for Pb.", "limits": "There is no silicon channel, gate metal or fixed charge, and the layer was put at the interface by hand. The potentials have no explicit long-range electrostatics. PET-MAD's energies favour large dipoles more than r²SCAN's do, so it probably exaggerates differences between layers. The slab's free faces can set its gap. The melt's height is fixed by an assumed volume for each oxide, which the added thickness mostly repeats.", "note": "This is one small glass. Its step scatters from glass to glass by 0.6 to 1.2 V, depending on the layer, so only the mean of many is a prediction. A state's shares are as the DFT code divides it among the atoms, and another division would give other shares.", "zero_of_the_shifts": "The blank only adds HfO₂ to HfO₂, which should shift nothing, yet its vacuum step lies 0.26 ± 0.05 V from that of the stack with no layer, for an unknown cause. So the zero of these shifts is unsure by about that much, and those from the blank were mostly more negative than the measured ones.", "threshold_shift_of_all_cells_V": {"mean": -0.996, "standard_error": 0.079, "cells": 126, "mean_from_the_stack_with_no_layer": -0.726}, "r2SCAN": {"vacuum_step_hafnia_less_silica_eV": 0.174, "slab_gap_eV": 3.849, "highest_filled_state_shares": {"O": 0.93, "Si": 0.03, "Hf": 0.0, "Li": 0.03, "Pb": 0.01}, "lowest_empty_state_shares": {"O": 0.43, "Si": 0.04, "Hf": 0.05, "Li": 0.01, "Pb": 0.46}, "threshold_shift_V": -2.069, "largest_force_left_eV_per_angstrom": 0.064, "dopants": {"Li": {"effective_coordination_number": 3.08, "oxygen_bond_angstrom": 1.929, "share_of_its_oxygens_on_Si": 0.88, "share_of_its_oxygens_on_Hf": 0.35}, "Pb": {"effective_coordination_number": 2.73, "oxygen_bond_angstrom": 2.335, "share_of_its_oxygens_on_Si": 1.0, "share_of_its_oxygens_on_Hf": 0.0}}, "Si_O_Si_bridges": 41, "oxygens_on_one_Si": 14, "O_O_bonds": 0}, "structure_from_the_learned_potentials": {"cell_angstrom": [10.5, 10.5, 28.0], "elements": "O O O O Si Si O Si Si Si Si O O Si O O O O Si O O O Si O O O Si Si O Si Si Si Si O O O O Si O O O Si O Si O O O O Si O O O O O O Si Si O Si O O O O O Si O O O O Si O O Hf O O O O O O O O O O O O O O Hf O Hf O Hf O O Hf O O O O O Hf Hf O Hf O O O O O Hf O Hf Hf Hf O Hf O Hf O Hf O O O O O O Hf Hf Hf O Hf O O O Hf Hf Hf O O O O Hf Hf O O Li O Li Pb Pb O Li Li Li Li O O", "tags": "1110011010111111010010010010010001010111011110111000001101001110101001011121111211222112221122121211212122222221122212121212111222121121211211121111111111111", "positions_angstrom": [[1.588, 3.917, 11.162], [0.278, 5.043, 13.339], [2.789, 5.635, 12.874], [1.158, 9.436, 7.297], [10.282, 9.322, 8.103], [9.524, 6.013, 13.786], [4.417, 9.945, 15.566], [3.871, 9.848, 6.611], [3.205, 6.769, 13.974], [7.702, 5.45, 6.562], [3.641, 0.258, 9.506], [3.891, 7.212, 10.582], [0.889, 6.151, 10.904], [0.567, 8.278, 14.885], [6.235, 0.91, 14.3], [6.344, 4.562, 13.14], [6.388, 6.367, 6.363], [1.934, 8.932, 11.383], [8.786, 3.986, 8.956], [4.925, 8.612, 6.441], [10.317, 4.468, 9.079], [4.45, 1.598, 8.932], [5.206, 7.167, 7.124], [8.677, 9.102, 12.049], [5.641, 7.363, 8.689], [8.546, 9.056, 5.523], [3.517, 8.521, 11.448], [4.771, 2.083, 7.419], [7.656, 3.997, 5.828], [1.14, 4.862, 9.864], [1.164, 9.407, 5.685], [3.706, 4.853, 8.019], [9.131, 0.048, 5.926], [4.761, 5.007, 9.278], [3.899, 6.18, 7.084], [8.113, 3.611, 10.308], [9.299, 10.493, 7.556], [6.84, 6.028, 12.681], [4.26, 9.838, 10.727], [8.521, 5.991, 12.493], [9.624, 7.906, 7.642], [1.083, 10.151, 10.739], [3.74, 8.095, 13.033], [8.91, 0.139, 11.839], [8.442, 2.187, 15.411], [0.422, 7.996, 5.277], [2.134, 0.662, 10.001], [6.32, 6.289, 11.102], [5.206, 6.445, 9.972], [3.931, 3.467, 7.187], [6.352, 2.299, 7.287], [4.395, 0.877, 6.376], [0.125, 0.099, 5.219], [2.744, 9.601, 5.426], [8.336, 9.932, 15.201], [4.65, 0.854, 14.725], [9.46, 7.758, 6.007], [0.051, 9.432, 18.681], [7.792, 2.586, 6.633], [8.871, 6.288, 5.787], [6.579, 7.243, 13.674], [8.194, 0.828, 10.603], [10.044, 7.581, 13.79], [8.246, 1.367, 5.644], [7.865, 0.896, 14.646], [8.867, 2.793, 7.845], [2.527, 7.8, 17.261], [2.251, 5.004, 8.718], [7.91, 5.144, 8.168], [1.395, 5.198, 12.199], [3.472, 9.816, 8.199], [0.042, 9.474, 9.662], [3.695, 2.726, 17.382], [7.624, 0.722, 17.342], [1.485, 9.517, 22.778], [8.926, 5.707, 15.209], [10.382, 8.192, 16.348], [10.183, 4.151, 17.126], [7.799, 5.993, 19.106], [6.728, 6.018, 22.78], [2.55, 9.525, 19.166], [2.678, 0.784, 17.265], [1.8, 7.766, 20.961], [9.543, 9.522, 22.728], [9.54, 6.026, 22.735], [1.124, 9.731, 14.48], [2.436, 4.335, 17.145], [5.58, 0.769, 22.349], [4.33, 4.276, 20.768], [8.172, 6.022, 21.259], [5.088, 7.736, 17.125], [6.501, 7.76, 18.676], [4.33, 0.769, 20.763], [7.056, 4.271, 20.965], [8.936, 5.837, 17.217], [7.055, 0.77, 20.964], [5.311, 2.363, 18.569], [4.286, 6.029, 22.726], [0.049, 6.184, 18.492], [1.888, 7.327, 14.709], [5.584, 4.27, 22.352], [6.514, 0.775, 18.922], [7.054, 7.771, 20.967], [6.358, 4.277, 18.722], [1.803, 0.769, 20.961], [9.582, 0.77, 20.774], [9.542, 2.52, 22.729], [6.729, 9.521, 22.78], [1.801, 4.273, 20.955], [2.918, 9.518, 21.245], [4.287, 9.521, 22.718], [1.127, 0.756, 18.64], [3.759, 9.422, 17.416], [0.338, 0.768, 22.356], [9.581, 4.273, 20.776], [5.58, 7.77, 22.353], [4.36, 2.202, 15.569], [0.338, 4.269, 22.356], [0.14, 0.437, 11.784], [0.335, 7.767, 22.359], [7.824, 9.466, 19.154], [1.484, 6.015, 22.779], [10.248, 0.796, 17.062], [1.485, 2.522, 22.772], [5.324, 9.688, 18.628], [2.547, 2.594, 19.125], [8.992, 2.486, 17.354], [2.921, 6.02, 21.247], [8.17, 9.52, 21.257], [4.287, 2.521, 22.717], [1.072, 4.272, 18.653], [6.729, 2.52, 22.776], [7.806, 2.553, 19.168], [5.32, 6.051, 18.908], [8.172, 2.52, 21.255], [1.208, 7.795, 18.788], [2.919, 2.522, 21.243], [4.981, 4.384, 17.114], [0.089, 2.478, 18.877], [9.583, 7.767, 20.774], [2.56, 6.016, 19.13], [3.852, 6.066, 17.421], [8.98, 9.589, 17.213], [4.33, 7.769, 20.765], [3.494, 0.746, 13.575], [8.038, 8.538, 13.734], [7.641, 4.252, 17.219], [9.388, 7.533, 11.504], [1.289, 1.348, 14.058], [6.733, 2.621, 11.711], [8.497, 1.096, 13.122], [5.687, 7.656, 15.23], [5.465, 4.507, 14.912], [8.601, 1.177, 8.979], [3.023, 9.501, 14.195], [4.177, 6.22, 15.119], [7.877, 7.732, 17.199]]}, "structure_after_r2SCAN": {"cell_angstrom": [10.5, 10.5, 28.0], "elements": "O O O O Si Si O Si Si Si Si O O Si O O O O Si O O O Si O O O Si Si O Si Si Si Si O O O O Si O O O Si O Si O O O O Si O O O O O O Si Si O Si O O O O O Si O O O O Si O O Hf O O O O O O O O O O O O O O Hf O Hf O Hf O O Hf O O O O O Hf Hf O Hf O O O O O Hf O Hf Hf Hf O Hf O Hf O Hf O O O O O O Hf Hf Hf O Hf O O O Hf Hf Hf O O O O Hf Hf O O Li O Li Pb Pb O Li Li Li Li O O", "tags": "1110011010111111010010010010010001010111011110111000001101001110101001011121111211222112221122121211212122222221122212121212111222121121211211121111111111111", "positions_angstrom": [[1.575, 3.904, 11.126], [0.28, 5.068, 13.27], [2.821, 5.633, 12.799], [1.158, 9.436, 7.297], [10.282, 9.322, 8.103], [9.562, 6.115, 13.615], [4.503, 10.272, 15.402], [3.871, 9.848, 6.611], [3.197, 6.8, 13.88], [7.702, 5.45, 6.562], [3.631, 0.272, 9.497], [3.843, 7.214, 10.522], [0.918, 6.157, 10.854], [0.627, 8.324, 14.685], [6.263, 1.213, 14.101], [6.391, 4.606, 13.08], [6.388, 6.367, 6.363], [1.912, 8.962, 11.334], [8.786, 3.986, 8.956], [4.925, 8.612, 6.441], [10.328, 4.45, 9.023], [4.45, 1.598, 8.932], [5.206, 7.167, 7.124], [8.559, 9.285, 12.029], [5.641, 7.363, 8.689], [8.546, 9.056, 5.523], [3.486, 8.534, 11.377], [4.771, 2.083, 7.419], [7.656, 3.997, 5.828], [1.127, 4.854, 9.84], [1.164, 9.407, 5.685], [3.706, 4.853, 8.019], [9.131, 0.048, 5.926], [4.763, 5.002, 9.268], [3.899, 6.18, 7.084], [8.167, 3.677, 10.343], [9.299, 10.493, 7.556], [6.873, 6.073, 12.607], [4.252, 9.849, 10.708], [8.54, 6.072, 12.347], [9.624, 7.906, 7.642], [1.064, 10.198, 10.719], [3.719, 8.133, 12.963], [8.869, 0.288, 11.705], [8.504, 2.463, 15.177], [0.422, 7.996, 5.277], [2.12, 0.685, 9.959], [6.293, 6.306, 11.059], [5.177, 6.451, 9.952], [3.931, 3.467, 7.187], [6.352, 2.299, 7.287], [4.395, 0.877, 6.376], [0.125, 0.099, 5.219], [2.744, 9.601, 5.426], [8.383, 10.214, 14.968], [4.677, 1.157, 14.527], [9.46, 7.758, 6.007], [0.101, 9.688, 18.39], [7.792, 2.586, 6.633], [8.871, 6.288, 5.787], [6.604, 7.324, 13.547], [8.159, 0.883, 10.424], [10.154, 7.663, 13.51], [8.246, 1.367, 5.644], [7.896, 1.178, 14.433], [8.867, 2.793, 7.845], [2.559, 8.07, 17.041], [2.251, 5.004, 8.718], [7.91, 5.144, 8.168], [1.414, 5.2, 12.145], [3.472, 9.816, 8.199], [0.033, 9.478, 9.656], [3.737, 2.98, 17.174], [7.705, 0.989, 17.111], [1.543, 9.783, 22.54], [8.919, 5.942, 15.034], [10.335, 8.328, 16.092], [10.228, 4.439, 16.916], [7.858, 6.267, 18.874], [6.786, 6.285, 22.543], [2.596, 9.82, 18.923], [2.688, 1.06, 16.963], [1.858, 8.033, 20.723], [9.601, 9.788, 22.49], [9.597, 6.292, 22.498], [1.301, 9.737, 14.31], [2.478, 4.585, 16.941], [5.638, 1.035, 22.111], [4.388, 4.542, 20.53], [8.23, 6.288, 21.021], [5.106, 7.991, 16.912], [6.532, 8.029, 18.455], [4.388, 1.035, 20.525], [7.114, 4.537, 20.727], [8.99, 6.133, 17.023], [7.112, 1.036, 20.727], [5.358, 2.587, 18.33], [4.344, 6.295, 22.488], [0.106, 6.456, 18.288], [1.85, 7.247, 14.628], [5.642, 4.536, 22.115], [6.586, 1.029, 18.693], [7.112, 8.037, 20.729], [6.415, 4.528, 18.505], [1.861, 1.035, 20.723], [9.64, 1.036, 20.537], [9.6, 2.786, 22.492], [6.787, 9.787, 22.543], [1.858, 4.539, 20.717], [2.976, 9.784, 21.007], [4.345, 9.788, 22.48], [1.173, 1.019, 18.379], [3.812, 9.672, 17.197], [0.395, 1.034, 22.118], [9.639, 4.539, 20.538], [5.638, 8.036, 22.115], [4.427, 2.548, 15.324], [0.396, 4.535, 22.118], [0.095, 0.501, 11.708], [0.393, 8.034, 22.121], [7.886, 9.731, 18.912], [1.542, 6.281, 22.541], [10.336, 1.058, 16.754], [1.543, 2.788, 22.534], [5.38, 9.948, 18.402], [2.577, 2.828, 18.889], [9.033, 2.769, 17.118], [2.978, 6.286, 21.01], [8.228, 9.787, 21.019], [4.345, 2.787, 22.479], [1.108, 4.535, 18.432], [6.786, 2.786, 22.539], [7.851, 2.812, 18.934], [5.381, 6.311, 18.693], [8.23, 2.786, 21.017], [1.266, 8.059, 18.586], [2.977, 2.788, 21.005], [5.022, 4.618, 16.946], [0.116, 2.726, 18.621], [9.64, 8.033, 20.537], [2.6, 6.277, 18.91], [3.891, 6.305, 17.23], [9.019, 9.834, 16.968], [4.387, 8.035, 20.527], [3.495, 0.992, 13.427], [7.917, 8.732, 13.66], [7.694, 4.514, 17.006], [9.386, 7.765, 11.573], [1.26, 1.414, 14.266], [6.661, 2.712, 11.602], [8.465, 1.37, 12.892], [5.736, 7.613, 15.102], [5.452, 4.397, 14.818], [8.818, 1.209, 8.906], [3.188, 9.703, 13.987], [4.219, 6.326, 15.006], [7.875, 8.007, 16.959]]}, "run_times": ["melt and quench of 2 cells with the learned potential PET-MAD, 64 runs (157 atoms): 3,296 to 5,521 s each on 4 vCPUs (AMD EPYC, Intel Xeon).", "r²SCAN relaxation, 126 runs (157 atoms): 100 to 691 s each on 16 vCPUs (AMD EPYC, Intel Xeon).", "HSE06 single point, 4 runs (157 atoms): 333 to 671 s each on 16 vCPUs (AMD EPYC, Intel Xeon)."]}